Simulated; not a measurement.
{"formula": "ZnSnAsP", "space_group": "I2_12_12_1", "property": "point defect", "of": {"defect": "C on As's site"}, "method": {"name": "r²SCAN supercell at one k-point, searched from several starting structures in PBEsol, corrected for its size, and set against HSE06's band edges", "program": "VASP 6.6.1, with our DFT code for the band edges and the permittivity, and pydefect 0.10.1 for the correction", "known_error": "Twenty-four acceptors' levels were 0.26 eV from measured ones on average, and mostly too deep; formation energies were 0.5 eV off for Schottky and Frenkel pairs, nearly all in halides, and a like calculation of neutral oxygen vacancies was 0.8 eV off."}, "notes": ["Charges from +1 to −1 were calculated, in a supercell of 48 atoms whose images lie 10.8 Å apart. There, at one mean-value k-point, away from Γ, VASP relaxed eight defect structures with PBEsol, and then, with r²SCAN, the best at each charge that the defect held. A relaxation stops, often at its first step in the second functional, once it is predicted to gain under 4 meV more in the first or 8 meV in the second, and that gain is counted. One that runs out of steps may have up to 50 meV left. The size correction (after Kumagai and Oba) uses a static permittivity of 14.1 to 14.3 by axis.", "Only the nearest neighbours are listed, so longer bonds may be left out."], "values": {"host_band_gap_eV": 1.14, "stable_charges": [0, -1], "transition_levels": [{"charges": "0/-1", "above_valence_band_eV": 0.02, "below_conduction_band_eV": 1.12, "kind": "shallow acceptor"}], "formation_energy_with_fermi_level_at_valence_band_top_eV": {"0": 2.89, "-1": 2.91}, "formation_energy_with_fermi_level_in_mid_gap_eV": 2.34, "growth_for_these_energies": {"favours_the_defect": "most", "chemical_potentials_from_elements_at_0_K_eV": {"C": 0.0, "As": -0.45}, "in_equilibrium_with": ["the phases into which the crystal would decompose, in its place", "elemental C", "elemental Sn", "solid ZnSnAs₂ from the Materials Project", "solid ZnSnP₂ from the Materials Project", "solid Zn₃P₂ from the Materials Project"]}}, "structure": {"cell": {"a": 5.737, "b": 5.766, "c": 11.557}, "sites": [["Zn", "4c", 0, 0.25, 0.1164], ["Sn", "4c", 0, 0.25, 0.6236], ["As", "4a", 0.779, 0, 0.25], ["P", "4b", 0.25, 0.0169, 0]], "relaxed_in": "r²SCAN", "starting_structure": "a calculated one, made by putting other elements into a structure from the Materials Project or the Crystallography Open Database and relaxing it with the learned potential PET-OMat"}, "ground_state": {"method": "r²SCAN", "program": "our DFT code", "energy_above_hull_meV_per_atom": 5, "magnetic_order": "none"}, "notes_on_the_results": {"notes": ["Aligned by the mean electrostatic potential, HSE06's valence-band top lies 0.22 eV below r²SCAN's, and its conduction-band bottom 0.16 eV above r²SCAN's, whose gap is 0.75 eV with the supercell's settings. These values leave out spin–orbit coupling, which narrows the ground state's gap by 0.06 eV. Unless it is said below, a deep level stays put while those edges move, so its depth changes by that edge's shift.", "The level (0/−1) is shallow: no deeper state of its hole was found by a search that began in PBEsol, and a hydrogen-like model with a calculated band mass of 0.3 free-electron masses binds it by roughly 0.021 eV.", "At a charge of −1, it has 2 Zn at 2.05 Å and 2 Sn at 2.18 Å, where As had 2 Zn at 2.46 Å and 2 Sn at 2.60 Å.", "These energies put the crystal 5 meV per atom above its competing phases of other formulas, which is within the functional's error, so it is taken as level with them, which narrows the chemical potentials' range or fixes them.", "The remaining notes are on the crystal's structure and ground state.", "At its size, the gap in r²SCAN is typically 20 to 40% too narrow, by our tests, and can be under half the real one."]}, "run_times": {"this_property": ["Our DFT code, r²SCAN single point (8 atoms, 48 k-points): 7 s on 4 vCPUs (AMD EPYC).", "Our DFT code, HSE06 single point with band energies (8 atoms, 75 k-points, bands at 1 k-point): 56 s on 16 vCPUs (AMD EPYC).", "Our DFT code, r²SCAN single point with band energies (8 atoms, 5×5×5 k-mesh, bands at 4 k-points): 12 s on 4 vCPUs (AMD EPYC).", "Our DFT code, r²SCAN DFPT Γ-point phonons, permittivity and Born charges with their ground state (8 atoms, 200 k-points, further k-points of its own for the field's response): 6.9 min on 16 vCPUs (AMD EPYC).", "pydefect, finite-size charge corrections, 7 runs: 2 to 5 s each on 4 vCPUs, summing to 21 s.", "Its runs, timed or not, include those on the perfect crystal, and any on an element, but not those behind its hull of competing phases."]}}